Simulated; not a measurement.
{"formula": "Ba3P2", "space_group": "I-42d", "property": "surface energy and band edges", "of": {"face": "(1 0 1)", "terminations": ["Ba, with P at 0.20 Å and Ba at 0.40 Å beneath it as cut", "BaP, with P at 0.29 Å beneath it as cut"]}, "method": {"name": "r²SCAN+rVV10 on a slab", "program": "dft"}, "notes": ["The cut breaks 12.6 Ba–P (3.18 to 3.59 Å) bonds per nm², for the two new faces together.", "The slab's two sides differ, so its energy and stress are their means, and any pair of numbers is in the order of the terminations.", "The slab is bare and stoichiometric. A learned potential (PET-OMat) chose its cut and starting positions, from which r²SCAN+rVV10 relaxed it, with its middle held."], "caution": "Some of these results are doubtful; see the notes after them.", "values": {"mean_surface_energy_J_per_m2": null, "ionisation_energy_eV": null, "electron_affinity_eV": null}, "structure": {"cell": {"a": 9.775, "c": 29.275}, "sites": [["Ba", "16e", 0.0633, 0.1862, 0.0653], ["Ba", "16e", 0.0692, 0.188, 0.3909], ["Ba", "16e", 0.0851, 0.1622, 0.7319], ["P", "8c", 0, 0, 0.1652], ["P", "8d", 0.3783, 0.25, 0.125], ["P", "16e", 0.138, 0.2399, 0.2885]], "relaxed_in": "r²SCAN+rVV10", "starting_structure": "a calculated one from the Materials Project", "slab": {"atoms": 120, "thickness_A": 27.8, "surface_cell": {"a": 9.77, "b": 16.19, "gamma": 107.6}}}, "ground_state": {"method": "r²SCAN+rVV10", "program": "dft", "energy_above_hull_meV_per_atom": 0, "magnetic_order": "none"}, "notes_on_the_results": {"notes": ["More than 3.5 Å below the face, neighbouring atoms move 0.9 Å against each other as the slab relaxes, so it may no longer be a piece of this crystal. So its figures are unreliable, and none is given as a value.", "The remaining notes are on the crystal's structure and ground state.", "Learned potentials relaxed some other structures of this formula and put them higher, and DFT didn't calculate them, so one may still be lower.", "In r²SCAN+rVV10, a gap as narrow as this crystal's is often half the real one, or less."], "on_the_method": {"known_error": "None applies, since it gives no value."}}, "run_times": {"this_property": ["The learned potential PET-OMat, first guess at the structure, which DFT may not use (40 atoms): 11 s on 4 vCPUs (AMD EPYC).", "The learned potential PET-OMat, screening and relaxations of candidate slabs, 3 runs (at most 128 atoms): from 54 s (1 face) to 6.4 min (12 faces) on 16 vCPUs (AMD EPYC), summing to 8.8 min.", "r²SCAN+rVV10 relaxation in a fixed cell, 10 runs (cell with vacuum): from 35 s (40 atoms, 9 k-points, 6 steps) to 14 min (120 atoms, 12 k-points, 11 steps) on 16 vCPUs, summing to 41 min.", "r²SCAN+rVV10 single point, 24 runs: from 10 s (40 atoms, 4 k-points, cell with vacuum) to 18 min (120 atoms, 24 k-points, cell with vacuum) on 16 vCPUs, summing to 98 min.", "r²SCAN+rVV10 single point with band energies, 6 runs: from 11 s (40 atoms, 16 k-points, bands at 1 k-point) to 14 min (120 atoms, 24 k-points, bands at 14 k-points, cell with vacuum) on 16 vCPUs (AMD EPYC), summing to 42 min.", "HSE06 single point (40 atoms, 9 k-points): 49 s on 32 vCPUs (Intel Xeon).", "HSE06 single point, 3 runs (cell with vacuum): from 72 s (40 atoms, 4 k-points) to 7.4 min (80 atoms, 4 k-points) on 16 vCPUs (AMD EPYC), summing to 12 min.", "Together these used 54 vCPU-hours.", "These runs were for 6 cuts of its faces together."]}}